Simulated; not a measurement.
{"formula": "TlPO4·H2O", "space_group": "P-1", "property": "relaxed structure and formation energy", "method": {"name": "r²SCAN", "program": "our DFT code", "known_error": "On oxides and halides in our tests, it missed measured formation enthalpies by 0.07 eV per atom and volumes by 1% on average. Its competing phases and elements may have used any of our builds. Put on one zero, their energies agreed within 0.13 meV per atom in nine of ten, but about one magnetic run in fifty ended in another state."}, "notes": ["A learned potential took the relaxation's first steps, and DFT finished it. No distortion of lower symmetry was looked for, except any that an order of spins or orbitals brings, so the crystal may be unstable against one.", "The values with spin–orbit coupling rest on a further run, with no atom moved. All the others leave it out. In our tests on six compounds, our DFT code and VASP differed by 0.01 eV per atom on average in the coupling's effect on the formation energy.", "The hull is built from a list of measured and predicted phases of these elements, in the same method. Most of those were relaxed by a learned potential and then loosely by DFT, which in a few left the potential's cell as it was.", "Without spin–orbit coupling, which lowers free atoms of Tl, Pb, Bi and Po, the cohesive energy is too high.", "The formation energy leaves out zero-point energy, which matters with so much hydrogen.", "A label such as H1 counts that element's sites, in the structure's order.", "The formation energy is relative to hcp Tl, H₂ molecules, black P (measured enthalpies usually start from red P or else from white P, which lies higher) and O₂ molecules.", "Our list of phases has no other structure of this formula, so none was compared.", "The gap in r²SCAN is typically 20 to 30% too narrow, by our tests."], "values": {"formation_energy_eV_per_atom": -1.528, "energy_above_hull_meV_per_atom": 0, "cohesive_energy_eV_per_atom": 4.23, "band_gap_eV": 2.43, "gap_is_direct": false, "least_direct_gap_eV": 2.55, "density_g_per_cm3": 5.43, "volume_Å3_per_atom": 10.79, "magnetic_order": "none", "formation_energy_with_spin_orbit_eV_per_atom": -1.514, "band_gap_with_spin_orbit_eV": 2.44, "least_direct_gap_with_spin_orbit_eV": 2.57, "dimensions_of_bonding": 3, "is_polar": false, "nearest_neighbours_Å": {"H–O": 0.98, "P–O": 1.53, "Tl–O": 2.16}, "neighbours": {"Tl": "6 O at 2.16 to 2.37 Å [TlO₆ octahedron, angles 74 to 105°]", "H1 and H2": "1 O at 0.98 to 0.99 Å, facing 1 O at 1.74 to 1.75 Å (O–H···O 156 to 162°)", "P": "4 O at 1.53 to 1.57 Å", "O1, O3 and O5": "1 P at 1.53 to 1.55 Å and 1 Tl at 2.16 to 2.25 Å (P–O–Tl 126 to 135°)", "O2": "1 P at 1.57 Å and 2 Tl at 2.27 and 2.37 Å", "O4": "2 H at 0.98 and 0.99 Å (109° apart) and 1 Tl at 2.25 Å"}, "shortest_distances_of_other_pairs_Å": {"Tl–Tl": 3.71}, "lowest_mixture_of_other_formulas": [{"formula": "TlPO4·2H2O", "space_group": "P2_1/c", "share_of_atoms": 0.667, "formation_energy_eV_per_atom": -1.407, "structure_is_by_analogy": true}, {"formula": "TlPO4", "space_group": "Cmcm", "share_of_atoms": 0.333, "formation_energy_eV_per_atom": -1.764, "structure_is_from": "the Materials Project"}], "energy_above_that_mixture_meV_per_atom": -2}, "structure": {"cell": {"a": 5.526, "b": 5.634, "c": 6.636, "alpha": 97.81, "beta": 95.11, "gamma": 106.72}, "sites": [["Tl", "2i", 0.1402, 0.2452, 0.2297], ["H", "2i", 0.42, 0.8696, 0.7851], ["H", "2i", 0.4161, 0.8683, 0.2697], ["P", "2i", 0.2303, 0.3718, 0.7483], ["O", "2i", 0.0584, 0.27, 0.543], ["O", "2i", 0.1467, 0.1644, 0.8856], ["O", "2i", 0.1902, 0.6183, 0.8515], ["O", "2i", 0.4358, 0.0495, 0.2835], ["O", "2i", 0.485, 0.5854, 0.2683]], "relaxed_in": "r²SCAN", "before_relaxation": {"source": "a guess, made by putting other elements into another crystal's structure, and relaxing or resizing it with learned potentials", "space_group": "P-1", "cell": {"a": 5.558, "b": 5.602, "c": 6.68, "alpha": 97.05, "beta": 94.9, "gamma": 106.4}, "sites": [["Tl", "2i", 0.144, 0.2442, 0.2297], ["H", "2i", 0.4117, 0.8609, 0.7864], ["H", "2i", 0.4221, 0.8678, 0.2586], ["P", "2i", 0.228, 0.3698, 0.7476], ["O", "2i", 0.0651, 0.271, 0.5424], ["O", "2i", 0.1396, 0.1614, 0.8845], ["O", "2i", 0.1836, 0.6166, 0.8464], ["O", "2i", 0.4397, 0.0497, 0.2743], ["O", "2i", 0.4865, 0.585, 0.2613]]}}, "notes_on_the_results": {"notes": ["Through its 6 O, Tl shares an edge with 1 Tl, and corners with 5 P. Through its 4 O, P shares corners with 5 Tl.", "The relaxed crystal is itself among the listed phases, one built by analogy with a form of InH₂PO₅.", "No moments survive from a start with parallel spins.", "The band gap is indirect, from the zone-boundary point k = (0.5, 0, −0.5) to Γ. The least direct gap lies at Γ. Here k is in the reciprocal axes of the conventional cell."]}, "run_times": {"relaxation_and_ground_state": ["The learned potential PET-MAD, first guess at the structure, which DFT may not use (18 atoms): 14 s on 4 vCPUs (AMD EPYC).", "Our DFT code, r²SCAN single point, 2 runs (18 atoms): 7 s (216 k-points) and 8 s (48 k-points, spin-polarised) on 16 vCPUs (AMD EPYC).", "Our DFT code, r²SCAN single point (18 atoms, 36 k-points): 15 s on 4 vCPUs (Intel Xeon).", "Our DFT code, r²SCAN relaxation (18 atoms, 48 k-points, 8 steps): 7 s on 16 vCPUs (AMD EPYC).", "Our DFT code, r²SCAN single point with band energies, 2 runs (18 atoms, 48 k-points): 6 s (bands at 36 k-points) and 23 s (bands at 194 k-points) on 16 vCPUs.", "Our DFT code, r²SCAN+SOC single point with band energies (18 atoms, 36 k-points, bands at 13 k-points): 8 s on 16 vCPUs (AMD EPYC).", "Together these used 18 vCPU-minutes."]}}